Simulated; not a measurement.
{"formula": "TaVRhIr", "space_group": "I-4m2", "property": "orbital make-up of the electronic states", "method": {"name": "r²SCAN, with Löwdin's projections of the states", "program": "our DFT code", "known_error": "In our tests on 61 crystals, our DFT code and VASP agreed within 0.05 eV on a centre and 1 point on a share nine times in ten, but another choice of orbitals often changes a share by 10 to 60% of itself, and typically moves a centre by 0.1 eV, or by 0.3 for an early metal's d and 0.7 for a metal's p."}, "notes": ["Our DFT code projects the states on free atoms' orbitals, made orthogonal by Löwdin's method, and our own script averages over energy, so counts and shares are approximate.", "A shell's centre is the mean energy of the middle 80% of its filled states, over all its element's atoms, and its marks are the means around their 10% and 90% points. Its count includes its share of the bonds, so a formally empty shell has one too.", "Energies are from the Fermi level, and states are counted down to −12 eV, or −17 for Ta 5d and V 3d. A shell may have gaps between its marks, so its centre is a mean and needn't be a level. Weight in a distant band can pull a mark far out, and the centre too.", "Densities of states are of both spins, and are converged to about 5%, except beside narrow peaks and in dips. Those at the Fermi level are averaged over about 0.1 eV, so beside a steep edge they take in its tail.", "The rest of the states lies in shells that aren't named, such as most elements' outer s, or in no orbital, as between the atoms. Most metals' empty p shells aren't projected on, so their neighbours' counts and shares take in part of that weight.", "These states are calculated without spin–orbit coupling, which would split Ir 5d and Ta 5d.", "The remaining notes are on the crystal's structure and ground state.", "r²SCAN can give a metal moments that are too large, or that the real one lacks, and can choose the wrong order."], "caution": "The crystal's structure or ground state is in some doubt; see the notes after the results.", "values": {"filled_shells": {"Ta 5d": {"electrons_per_atom": 3.9, "centre_eV": -3.09, "lower_mark_eV": -5.4, "upper_mark_eV": -0.6}, "V 3d": {"electrons_per_atom": 3.8, "centre_eV": -2.01, "lower_mark_eV": -4.9, "upper_mark_eV": -0.3}, "Rh 4d": {"electrons_per_atom": 8.2, "centre_eV": -3.16, "lower_mark_eV": -5.2, "upper_mark_eV": -1.2}, "Ir 5d": {"electrons_per_atom": 7.9, "centre_eV": -3.5, "lower_mark_eV": -5.2, "upper_mark_eV": -1.4}}, "states_at_the_fermi_level_per_eV_per_atom": 0.58, "mean_states_per_eV_per_atom_in_ranges_from_the_fermi_level": {"−1.5 to 0 eV": 0.93, "−0.3 to 0 eV": 0.66, "0 to 0.3 eV": 0.54, "0 to 1.5 eV": 0.84}, "shares_at_the_fermi_level_percent": {"V 3d": 41, "Ta 5d": 20, "Rh 4d": 13, "Ir 5d": 11, "the rest": 14}, "states_at_the_fermi_level_per_eV_per_atom_of_its_element": {"Ta 5d": 0.46, "V 3d": 0.97, "Rh 4d": 0.3, "Ir 5d": 0.27}}, "structure": {"cell": {"a": 4, "c": 7.423}, "sites": [["Ta", "2a", 0, 0, 0], ["V", "2b", 0, 0, 0.5], ["Rh", "2c", 0, 0.5, 0.25], ["Ir", "2d", 0, 0.5, 0.75]], "relaxed_in": "r²SCAN", "starting_structure": "a calculated one from the Alexandria database"}, "ground_state": {"method": "r²SCAN", "program": "our DFT code", "energy_above_hull_meV_per_atom": 44, "magnetic_order": "antiferromagnetic"}, "notes_on_the_results": {"notes": ["Within 1.5 eV of the Fermi level the density of states, per eV and atom and averaged over about 0.1 eV, is highest (1.18) at −1.00 eV. Within 1.5 eV of the Fermi level it is lowest (0.54) at +0.15 eV.", "The remaining notes are on the crystal's structure and ground state.", "In its magnetic order, a distortion strains the crystal by up to 0.4%, which is averaged out in the structure that is given."]}, "run_times": {"this_property": ["Our DFT code, r²SCAN single point with density of states (8 atoms, 10×10×10 k-mesh, 19×19×19 k-mesh for the density of states, spin-polarised): 2.3 min on 16 vCPUs (AMD EPYC)."]}}